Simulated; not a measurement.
{"formula": "Mg5Sn6", "space_group": "Immm", "property": "plasma frequency and Fermi velocity", "method": {"name": "r²SCAN", "program": "The DFT code and BoltzTraP2 26.3.1", "known_error": "In our tests on 28 metals, its plasma frequencies missed the measured ones by 13% in the median and were mostly too high, most of all in the magnets Fe and FeSn, at 1.7 and 2.6 times the measured."}, "notes": ["BoltzTraP2 interpolated the bands from 6084 irreducible k-points. The sums over the Fermi surface are at 300 K, without spin–orbit coupling. The plasma frequency is Drude's, unscreened. All electrons are taken to have one mean free path λ, which isn't calculated. Correlations that make electrons heavier are left out.", "The remaining notes are on the crystal's structure and ground state.", "r²SCAN puts grey tin, the reference for Sn, about 0.1 eV per atom too far below white tin, the metal (against the real difference in Mehl et al., arXiv:2010.07168). So a metal's formation energy can be about 0.1 eV too high for each Sn atom, as our fit to measured intermetallics also finds, with a wide scatter. That changes its energy above the hull only where elemental Sn is a competing phase."], "caution": "The crystal's structure or ground state is in some doubt; see the notes after the results.", "structure": {"cell": {"a": 5.051, "b": 6.928, "c": 15.48}, "sites": [["Mg", "2a", 0, 0, 0], ["Mg", "4i", 0, 0, 0.3179], ["Mg", "4j", 0.5, 0, 0.1664], ["Sn", "4h", 0, 0.2254, 0.5], ["Sn", "8l", 0, 0.261, 0.1551]], "relaxed_in": "r²SCAN", "starting_structure": "a calculated one from the Alexandria database"}, "values": {"plasma_frequency_eV": 8.05, "rms_fermi_velocity_1e5_m_per_s": 12.4, "resistivity_times_mean_free_path_1e-16_ohm_m2": 9.86, "lowest_plasma_frequency_eV": 7.46, "highest_plasma_frequency_eV": 8.35, "resistivity_times_mean_free_path_along_best_axis_1e-16_ohm_m2": 9.21, "resistivity_times_mean_free_path_along_worst_axis_1e-16_ohm_m2": 11.3}, "ground_state": {"method": "r²SCAN", "program": "dft", "energy_above_hull_meV_per_atom": 152, "magnetic_order": "none"}, "notes_on_the_results": {"notes": ["The plasma frequency is 8.35 eV along b, 8.32 along a and 7.46 along c, with a root mean square of 8.05. On their own k-mesh, these sums have 0.40 states per eV and atom at the Fermi level.", "The resistivity times λ is 9.21 × 10⁻¹⁶ Ω m² along b, 9.35 along a and 11.3 along c, with a harmonic mean of 9.86.", "The remaining notes are on the crystal's structure and ground state.", "The crystal's relaxation began in space group C2/m with 11 atoms in the primitive cell, and ended within 0.03 Å of the higher symmetry of space group Immm.", "Started from a learned potential's guess instead, DFT relaxes the crystal into another form, with space group Immm and 24.65 Å³ per atom, which is 31 meV per atom lower, and which the energy above the hull doesn't count."]}, "run_times": {"this_property": ["r²SCAN single point with band energies, 13 runs (11 atoms, 200 k-points): from 10 s (bands at 50 k-points) to 71 s (bands at 2,028 k-points) on 16 vCPUs (AMD EPYC), summing to 7.4 min.", "BoltzTraP2, band interpolation and Boltzmann transport, 5 runs (11 atoms, 7 bands): from 12 s (50 irreducible k-points) to 43 s (2,236 irreducible k-points) on 4 vCPUs (AMD EPYC), summing to 1.7 min.", "BoltzTraP2, band interpolation and Boltzmann transport (11 atoms, 7 bands, 6,084 irreducible k-points): 2.9 min on 32 vCPUs (AMD EPYC).", "Together these used 3.6 vCPU-hours."]}}